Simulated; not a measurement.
{"property": "capture of carriers at a defect's level", "host": "monoclinic ZrO₂", "formula": "ZrO2", "space_group": "P2_1/c", "defect": "Re on a site of Zr", "symbol": "Re_Zr", "level": "(+2/+1)", "series": ["Capture at the levels of Re_Zr in monoclinic ZrO₂", "Capture at the (+2/+1) level of Re_Zr in monoclinic ZrO₂, alone and with a neighbouring defect", "Capture at the (+2/+1) level of defects on a site of Zr in monoclinic ZrO₂", "Capture at the (+2/+1) level of Re on a cation's site, in several hosts"], "method": "Every value is calculated by DFT, and not measured, in our plane-wave PAW DFT code. Each is under its method's name: the screened hybrid HSE06; DD-r²SCAN, which is r²SCAN with a share of 1/ε∞ = 0.206 of unscreened exact exchange; the middle-range hybrid HISS; or plain r²SCAN, whose gap is too narrow. The cell has 144 sites, on r²SCAN's lattice, with one mean-value k-point and smooth cutoffs centred on 510 eV (HSE06 and HISS) and 540 eV (DD-r²SCAN and r²SCAN). Each charge's start came from a search of many sites, shapes and spins in r²SCAN and HSE06. HSE06 relaxed those starts. To find two states that a downhill path joins, one charge's structure is then given the other charge and relaxed. Each method relaxed both states at those spins, and followed each along the line through the minima, with closed shells kept unpolarised. Lower electronic states were searched for at both minima's structures, and not at the other points. The points take a looser SCF tolerance than the default, which moved a test's energy by under 0.2 meV. Where the carrier leaves its orbital on the defect, the difference of the two curves is extended as a straight line. Levels have Kumagai and Oba's correction (Phys. Rev. B 89, 195205), and count from that method's own band edges. The ions beyond the cell are added, as a second vibration that a point charge displaces, to the relaxation energies, Huang–Rhys factors, light, barriers and cross-sections. Cross-sections follow Alkauskas, Yan and Van de Walle (Phys. Rev. B 90, 075202), on each method's anharmonic curves. All take HSE06's electron–phonon coupling with the bands within 26 meV of the edge, uncorrected for the cell's charge, and a point charge's Sommerfeld factor at HSE06's harmonic mean mass. That analysis is by our own code. There is no spin–orbit coupling, dispersion term, vibrational entropy or narrowing of the gap by vibrations.", "lab_check": {"result": "This kind missed most of the marks that were set before it was compared with measurements. Only its levels passed. The figures are HSE06's, mostly for Si, Ge and GaN, and no gate oxide or silicon nitride was checked.", "levels": "Passed in HSE06 and DD-r²SCAN, and missed in the other two. 55 of 57 were found, and missed by 0.13 eV on average (10% of the gap), and by up to 0.67. DD-r²SCAN's missed by 0.13, HISS's by 0.18 and r²SCAN's by 0.28. Differences within a host missed by 0.14 eV, which is 90% of their mean size, though those over 0.2 eV had the right sign in 93% of pairs. The only three in oxides (Ga₂O₃ and ZnO) were all about 0.4 eV too shallow (34 to 71% of their depth). HSE06's gaps of GaN and AlN are 8% too narrow, and the other hybrids' 5 to 16% too wide. Oxides' gaps may be further off.", "relaxation_energies": "Missed. 20 were too large by 0.17 eV on average (53% of the measured mean), as an offset and not a factor, and the other hybrids' were larger still. In GaN about 0.07 eV of that comes from how the measured ones are defined. Changes within a host were good to 28%, and those over 0.1 eV had the right sign in 96% of pairs. Ten phonon energies were 37% too low, largely as they leave out the ions beyond the cell.", "light": "Missed. All 16 energies were too low, by 0.45 eV on average (17%; DD-r²SCAN's missed by 12% and HISS's by 11%) and by up to 1.3 in ZnO, though changes over 0.2 eV within a host all had the right sign. Ten widths in GaN were within 11% on average, but their order was unreliable.", "cross_sections": "Missed badly. 30 of 44 got a value. The 16 that release under three times their relaxation energy were off by a median factor of 10, and by up to 10⁵. The other 14 were off by a median factor of about 6,000, and by up to 10¹⁰ or more, nearly all too low, as were all 7 at attractive centres.", "barriers": "Missed. The cross-sections' own had a value for only 11, which missed by 0.02 eV on average, or as much as their size. Of the 16 classical barriers on the curves, 8 were under 0.1 eV, and the rest were 0.12 to 2.3 eV. So a high barrier or a small cross-section here doesn't show that the real capture is slow."}, "known_error": "A random sample, of 69 levels of 25 defects, was repeated in HSE06 in a cell about twice as large, at one k-point. In gaps over 2 eV the levels moved by 0.3% of the gap on average, the relaxation energies by 1.5% of their mean and the barriers by 5% of theirs. In narrower gaps those were 1.3%, 7% and 27%, the last mostly in a few cases. Cross-sections typically moved under twofold, but at worst by over 10⁵ (in Ge). By the later, fuller set of those repeats, about one in nine distances between the minima, and one in seven Huang–Rhys factors, moved by 10% or more. Searching 26 crossings in all coordinates changed their barriers by about 20% of their mean, and lowered 5 by over 0.1 eV. In a small cell, VASP's HSE06 repeated 172 sums of the two relaxation energies to 0.3% of their mean in the wider gaps, and to 0.5% in the narrower. In one more it ended in another electronic state, and was 55% higher. A barrier that rests on an extended curve is rough. Searching 47 defects again, with three times the random moves, found a state that was over 0.1 eV lower at 5 of their 154 stable charges (3%), all in oxides.", "definitions": "Q is the mass-weighted distance along the straight line from the higher charge's minimum (x = 0) to the lower's (x = 1). A charge's relaxation energy is its energy at the other's structure above its own minimum. Its phonon energy is from the cell's curvature along Q about that minimum, and its Huang–Rhys factor counts the phonons in its relaxation. A barrier on the curves is the least classical energy at which the two states meet, with the carrier at its band's edge. Tunnelling or a crossing off the line can make a real activation energy far lower, and a repulsive centre's field adds to it. Marcus's is (released − λ)²/4λ, for the mean relaxation energy λ, where the two are within twofold. A capture is inverted if it releases more than the final charge's relaxation energy. Light's energies are vertical ones, between the level and that band's edge. They're given where they lie in the gap and both charges keep the carrier on the defect, and don't show that it glows. A width is at half height, for a Gaussian. It takes one vibration along the line for all those in the cell, and so is narrower than they would give wherever soft and stiff ones both take part. A cross-section is for direct capture by many phonons alone, into one final structure, and is the coefficient over √(3kT/m), with the density-of-states mass. It leaves out capture through excited or hydrogen-like states, other vibrations, Auger capture and light, so a real one can be far larger. The carrier is taken to be in its band, though many oxides trap holes by themselves. A host's atom between the sites, with an empty site beside it, has sometimes just swung aside by about 1 Å, with its bonds whole. A small v is a vacancy.", "notes_with_values_in_HSE06_unless_they_name_another_method": ["In this host HSE06 traps a hole with no defect, about 0.18 eV from its band's edge. So a defect binds one only by as much as its level is deeper than that."], "band_gap_eV": {"HSE06": 5.29, "DD-r²SCAN": 6.01, "HISS": 6.14, "r²SCAN": 4.15}, "level_above_valence_band_eV": {"HSE06": 2.01, "DD-r²SCAN": 2.22, "HISS": 2.26, "r²SCAN": 1.46}, "distance_between_the_minima_u½Å": {"HSE06": 1.91, "DD-r²SCAN": 1.9, "HISS": 1.9, "r²SCAN": 1.72}, "longest_move_of_an_atom_Å": {"HSE06": 0.1, "DD-r²SCAN": 0.1, "HISS": 0.11, "r²SCAN": 0.09}, "part_of_each_relaxation_energy_from_ions_beyond_the_cell_eV": 0.27, "states": [{"charge": 2, "net_spin_μB": 1, "structure_in_HSE06": "One Re lies on a 7-fold site of Zr, with 7 O at 1.84 to 2.23 Å.", "relaxation_energy_eV": {"HSE06": 0.96, "DD-r²SCAN": 0.98, "HISS": 1.05, "r²SCAN": 0.84}, "phonon_energy_meV": {"HSE06": 42, "DD-r²SCAN": 43, "HISS": 45, "r²SCAN": 42}, "Huang_Rhys_factor": {"HSE06": 20.0, "DD-r²SCAN": 20.0, "HISS": 20.0, "r²SCAN": 17.0}}, {"charge": 1, "net_spin_μB": 2, "structure_in_HSE06": "One Re lies on a 7-fold site of Zr, with 7 O at 1.94 to 2.13 Å.", "relaxation_energy_eV": {"HSE06": 1.03, "DD-r²SCAN": 1.05, "HISS": 1.12, "r²SCAN": 0.9}, "phonon_energy_meV": {"HSE06": 41, "DD-r²SCAN": 42, "HISS": 43, "r²SCAN": 42}, "Huang_Rhys_factor": {"HSE06": 22.0, "DD-r²SCAN": 22.0, "HISS": 23.0, "r²SCAN": 18.0}}], "electron_capture": {"reaction": "Re_Zr(+2) + e⁻ → Re_Zr(+1)", "centre": "attractive", "energy_released_eV": {"HSE06": 3.28, "DD-r²SCAN": 3.79, "HISS": 3.88, "r²SCAN": 2.7}, "Marcus's_barrier_eV": {"HSE06": 1.32, "DD-r²SCAN": 1.89, "HISS": 1.8, "r²SCAN": 0.95}, "emitted_light_eV": {"HSE06": 2.25, "DD-r²SCAN": 2.74, "HISS": 2.76, "r²SCAN": 1.79}, "its_width_at_0_K_eV": {"HSE06": 0.56, "DD-r²SCAN": 0.57, "HISS": 0.59, "r²SCAN": 0.53}, "absorbed_light_that_frees_the_carrier_eV": {"HSE06": 4.24, "DD-r²SCAN": 4.77, "HISS": 4.92, "r²SCAN": 3.54}, "doubts_on_the_cross_section": "In HSE06 the capture releases over three times its relaxation energy, where one vibration gives far too little, and other routes usually take over. An attractive centre often captures much faster through its hydrogen-like states.", "direct_multiphonon_cross_section_at_300_K_cm²": {"HSE06": "under 1e-24", "DD-r²SCAN": "under 1e-24", "HISS": "under 1e-24", "r²SCAN": 1.4e-22}, "in_HSE06": {"coupling_eV_per_u½Å": 0.003, "coupling_taken_at": "Re_Zr(+1)", "Sommerfeld_factor_at_300_K": 19.0}}, "hole_capture": {"reaction": "Re_Zr(+1) + h⁺ → Re_Zr(+2)", "centre": "repulsive", "energy_released_eV": {"HSE06": 2.01, "DD-r²SCAN": 2.22, "HISS": 2.26, "r²SCAN": 1.46}, "barrier_rests_on_an_extended_curve_in": "HSE06, DD-r²SCAN and HISS", "Marcus's_barrier_eV": {"HSE06": 0.26, "DD-r²SCAN": 0.36, "HISS": 0.32, "r²SCAN": 0.1}, "emitted_light_eV": {"HSE06": 1.05, "DD-r²SCAN": 1.25, "HISS": 1.21, "r²SCAN": 0.61}, "its_width_at_0_K_eV": {"HSE06": 0.51, "DD-r²SCAN": 0.52, "HISS": 0.54}, "absorbed_light_that_frees_the_carrier_eV": {"HSE06": 3.04, "DD-r²SCAN": 3.27, "HISS": 3.38, "r²SCAN": 2.36}, "direct_multiphonon_cross_section_at_300_K_cm²": {"HSE06": 8.4e-21, "DD-r²SCAN": 7.6e-22, "HISS": 1.8e-21, "r²SCAN": 5.2e-19}, "its_range_among_the_hybrids_in_decades": 1.0, "in_HSE06": {"coupling_eV_per_u½Å": 0.013, "coupling_taken_at": "Re_Zr(+2)", "Sommerfeld_factor_at_300_K": 0.0033, "coefficient_at_300_K_cm³_per_s": 5.4e-14, "cross_section_cm²": {"150 K": 5.6e-22, "450 K": 5.5e-20}, "its_activation_energy_near_300_K_eV": 0.11}}, "agreement_between_methods": {"the_level_lies": {"in the gap's lower half": "HSE06, DD-r²SCAN, HISS and r²SCAN"}, "the_lower_barrier_on_the_curves_is": {"the hole's": "HSE06, DD-r²SCAN, HISS and r²SCAN"}, "the_electron's_capture_is": {"inverted": "HSE06, DD-r²SCAN, HISS and r²SCAN"}, "the_hole's_capture_is": {"inverted": "HSE06, DD-r²SCAN, HISS and r²SCAN"}, "range_of_λ_among_the_hybrids_as_percent_of_its_mean": 9}, "atoms_in_HSE06": {"orbital_that_takes_the_carrier": "By Löwdin's projections at x = 0.5 and one k-point, which can make like atoms differ, it has 57% on Re1 (mostly d), 12% on O1 (mostly p) and 6% on O2 (mostly p), and 1% on the half of the atoms that is furthest from the defect.", "bonds_and_near_distances_that_change_most_Å_from_+2_to_+1": ["O1–Re1 1.842 → 1.993", "Zr2–O1 2.265 → 2.116", "O1–Zr1 2.266 → 2.165", "O7–Re1 2.233 → 2.134", "Zr3–O2 2.234 → 2.143", "O3–Re1 1.976 → 2.057"], "columns": "atom | place at x = 0, in Å from the defect's middle | move to x = 1, in Å | moments at x = 0 and 1, in μB | Bader charges likewise", "nearest_atoms": ["Re1 | 0.00 0.00 0.00 | 0.04 0.04 -0.03 | 0.75 1.51 | 2.92 2.65", "O2 | -1.48 1.14 -0.24 | -0.10 -0.01 0.00 | 0.04 0.07 | -1.17 -1.23", "O5 | 0.59 1.43 1.28 | 0.04 0.05 0.08 | 0.04 0.05 | -1.26 -1.30", "O6 | 1.08 -0.95 1.58 | 0.01 0.02 -0.04 | 0.00 0.02 | -1.29 -1.30", "O7 | 1.08 1.54 -1.20 | -0.03 -0.01 0.03 | 0.01 0.03 | -1.33 -1.33", "Zr1 | -0.40 -2.14 2.68 | -0.02 0.04 -0.06 | 0.01 0.01 | 2.74 2.73", "Zr2 | -2.95 -2.58 0.41 | 0.06 0.04 0.01 | 0.00 0.01 | 2.73 2.74", "Zr3 | -2.90 2.70 0.48 | 0.02 -0.04 -0.02 | 0.01 0.01 | 2.75 2.74"]}, "curves_in_HSE06": {"columns": "x | Q in u½Å | the cell's energy in eV above its own minimum, of Re_Zr(+2) | of Re_Zr(+1). Brackets mark a point that the curve leaves out, as one charge's electrons are changing their state there or before it, and a dash one that wasn't obtained.", "points": ["-1.65 | -3.16 | 2.632 | (5.639)", "-1.26 | -2.40 | 1.426 | 4.187", "-0.85 | -1.64 | 0.622 | 2.755", "-0.44 | -0.84 | 0.154 | 1.607", "0.00 | 0.00 | 0.000 | 0.756", "0.25 | 0.48 | 0.046 | 0.420", "0.50 | 0.96 | 0.180 | 0.185", "0.75 | 1.43 | 0.396 | 0.046", "1.00 | 1.91 | 0.689 | 0.000", "1.44 | 2.75 | 1.373 | 0.137", "1.91 | 3.66 | (2.309) | 0.601", "2.39 | 4.58 | – | 1.407", "2.88 | 5.51 | – | 2.615"]}, "host_crystal": {"primitive_cell_Å": ["5.1534 0.0000 -0.0098", "0.0000 5.2249 0.0000", "-0.8617 0.0000 5.2606"], "supercell_matrix": [[-1, -2, -1], [1, -2, 1], [-2, 1, 1]], "nearest_image_Å": 12.5, "means_over_directions_in_r²SCAN": {"optical_permittivity": 4.86, "static_permittivity": 20.1, "mean_longitudinal_optical_phonon_meV": 87}, "masses_of_one_band_and_valley_in_HSE06": {"electron": {"density_of_states": 3.1, "harmonic_mean": 1.4}, "hole": {"density_of_states": 3.3, "harmonic_mean": 2.6}}}, "run_times": ["HSE06 relaxation and search for lower electronic states in our DFT code, 2 runs (144 atoms): 31 to 36 s each on one H100.", "HSE06 relaxation and search for lower electronic states in our DFT code (144 atoms): 28 s on one H200.", "HSE06 in our DFT code: both charges' relaxations, the points of both curves, and the searches for lower electronic states (144 atoms): 228 s on one H100.", "HSE06 relaxation of the perfect supercell, and band edges in the primitive cell, in our DFT code (144 atoms): 16 s on one H200.", "HSE06 electron–phonon couplings with the band edges in our DFT code (144 atoms): 167 s on one H100.", "DD-r²SCAN in our DFT code: both charges' relaxations, the points of both curves, and the searches for lower electronic states (144 atoms): 297 s on one H100.", "DD-r²SCAN relaxation of the perfect supercell, and band edges in the primitive cell, in our DFT code (144 atoms): 24 s on one H200.", "HISS in our DFT code: both charges' relaxations, the points of both curves, and the searches for lower electronic states (144 atoms): 310 s on one H100.", "HISS relaxation of the perfect supercell, and band edges in the primitive cell, in our DFT code (144 atoms): 33 s on one H200.", "r²SCAN in our DFT code: both charges' relaxations, the points of both curves, and the searches for lower electronic states (144 atoms): 953 s on 32 vCPUs (Intel Xeon).", "r²SCAN relaxation of the perfect supercell, and band edges in the primitive cell, in our DFT code (144 atoms): 12 s on 32 vCPUs (AMD EPYC)."]}